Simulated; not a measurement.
{"formula": "C12H8CuIN4", "space_group": "P-1", "property": "Bader charges", "method": {"name": "r²SCAN+rVV10, with Bader's analysis of the density", "program": "our DFT code", "known_error": "In our tests on over 100 crystals, our DFT code's and VASP's mean charges of an element differed by 0.01 e in the median, and by about 0.3 e at most, in perchlorates, where our DFT code's match a calculation with all the electrons."}, "notes": ["Sites are numbered by element in the order of the structure's list, and are given only where an element's atoms differ by 0.05 e or more.", "A Bader charge is not an oxidation state: in a salt it's usually smaller, and in an alloy it also counts how the atoms share the space.", "Our own script averages the atoms' charges, and gives any maximum of the density on a bond between two like atoms of a non-metal or metalloid to those atoms.", "The values leave out spin–orbit coupling.", "The remaining notes are on the crystal's structure and ground state.", "r²SCAN binds monovalent Cu in halides too weakly against divalent Cu and the metal, by 0.3 to 0.5 eV for each Cu atom in our tests against measurement. So it makes the real CuCl, CuBr and CuI unstable, and halides with less Cu too stable.", "r²SCAN+rVV10 puts Cu's and Ag's filled d levels too high, so such a compound's gap is typically 0.6 to 1.1 eV too narrow, and can close."], "structure": {"cell": {"a": 8.064, "b": 8.879, "c": 9.26, "alpha": 91.53, "beta": 94.27, "gamma": 111.22}, "sites": [["Cu", "2i", 0.0786, 0.0568, 0.3875], ["C", "2i", 0.053, 0.7343, 0.9542], ["C", "2i", 0.0855, 0.1459, 0.8821], ["C", "2i", 0.0979, 0.2418, 1.0059], ["C", "2i", 0.1833, 0.4096, 0.3702], ["C", "2i", 0.2129, 0.901, 0.1674], ["C", "2i", 0.2122, 0.8095, 0.0423], ["C", "2i", 0.2868, 0.5657, 0.3393], ["C", "2i", 0.2927, 0.499, 0.7099], ["C", "2i", 0.3735, 0.7939, 0.0062], ["C", "2i", 0.4145, 0.3195, 0.3471], ["C", "2i", 0.4623, 0.5997, 0.31], ["C", "2i", 0.473, 0.5266, 0.6858], ["N", "2i", 0.0662, 0.923, 0.2051], ["N", "2i", 0.1448, 0.4744, 0.7274], ["N", "2i", 0.2445, 0.2873, 0.3731], ["N", "2i", 0.4944, 0.2184, 0.0221], ["H", "2i", 0.0459, 0.3791, 0.3942], ["H", "2i", 0.0512, 0.6602, 0.8589], ["H", "2i", 0.2006, 0.1224, 0.8496], ["H", "2i", 0.2258, 0.2954, 0.0687], ["H", "2i", 0.2294, 0.6585, 0.3415], ["H", "2i", 0.3343, 0.9563, 0.239], ["H", "2i", 0.4638, 0.221, 0.3543], ["H", "2i", 0.4512, 0.2791, 0.7117], ["I", "2i", 0.2424, 0.9388, 0.5875]], "relaxed_in": "r²SCAN+rVV10", "starting_structure": "a measured one from the Crystallography Open Database"}, "values": {"mean_charges_e": {"Cu": 0.56, "C": 0.36, "N": -1.3, "H": 0.11, "I": -0.53}, "charges_of_unlike_sites_e": {"C1": 0.0, "C2": 0.53, "C3": 0.01, "C4": 0.51, "C5": 0.59, "C6": 0.09, "C7": -0.01, "C8": 0.94, "C9": 0.94, "C10": 0.58, "C11": -0.01, "C12": 0.09}, "mean_basin_volumes_Å3": {"Cu": 14.2, "C": 10.2, "N": 17.7, "H": 6.0, "I": 48.0}}, "ground_state": {"method": "r²SCAN+rVV10", "program": "our DFT code", "energy_above_hull_meV_per_atom": 280, "magnetic_order": "none"}, "notes_on_the_results": {"notes": ["The remaining notes are on the crystal's structure and ground state.", "Its volume ends 7% smaller than in the measured structure from which it began. The calculation leaves out thermal and zero-point expansion."]}, "run_times": {"this_property": ["Our DFT code, r²SCAN+rVV10 single point with Bader charges (52 atoms, 72 k-points): 47 s on 16 vCPUs (AMD EPYC)."]}}